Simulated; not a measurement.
{"formula": "MnCmO4", "space_group": "I4_1/amd", "property": "electric field gradients and quadrupole couplings", "method": {"name": "r²SCAN+U (U = 1.7 eV on Mn)", "program": "dft", "known_error": "In our tests on 74 crystals, none a known magnet or with a U, 83 quadrupole couplings lay typically 10% from the measured ones, but small ones can be far off, and in four salts with nearly degenerate d orbitals Fe's Mössbauer splittings were mostly 1.6 to 3 times too large."}, "notes": ["The gradients are for atoms at rest. Vzz is the tensor's principal value of largest size. A coupling is the size of eQVzz/h, for the isotope's tabulated quadrupole moment Q (Stone, IAEA, INDC(NDS)-0833, 2021).", "Spin–orbit coupling is left out, which can move the gradients at and beside Cm. In our tests it moved some heavy elements' by next to nothing, and Bi's in Bi₂Se₃ by over half.", "The gradients are those of the magnetic state, whose order, uneven filling of the orbitals or slight distortion can give a site a gradient or an asymmetry that the structure's symmetry forbids. Where it makes a site's atoms differ, the largest is given. An NQR line leaves out the hyperfine field of that order, which would split it.", "The remaining notes are on the crystal's structure and ground state.", "Nearly all the compounds of Cm from which the hull is built are copies of like elements' compounds, so a missing competing phase is likelier than usual.", "In our tests on oxides, the gap in r²SCAN with a U missed measured ones by 0.5 eV on average, and was about as often too wide as too narrow.", "With spin–orbit coupling a gap in r²SCAN+U is usually too narrow, so it needn't be nearer the real one than the gap without.", "r²SCAN+U can choose the wrong magnetic order, or give one to a crystal that really has none."], "caution": "The crystal's structure or ground state is in some doubt; see the notes after the results.", "values": {"sites": {"Mn": {"Vzz_1e21_V_per_m2": -3.78, "asymmetry": 0.0, "Vzz_axis": "along c", "isotope": "55Mn", "quadrupole_coupling_size_MHz": 30.1, "highest_NQR_line_MHz": 9.04}, "Cm": {"Vzz_1e21_V_per_m2": null}, "O": {"Vzz_1e21_V_per_m2": 8.04, "asymmetry": 0.14, "isotope": "17O", "quadrupole_coupling_size_MHz": 4.98, "highest_NQR_line_MHz": 1.49}}}, "structure": {"origin_choice": 2, "cell": {"a": 7.248, "c": 6.351}, "sites": [["Mn", "4a", 0, 0.75, 0.125], ["Cm", "4b", 0, 0.25, 0.375], ["O", "16h", 0, 0.0705, 0.7041]], "relaxed_in": "r²SCAN+U (U = 1.7 eV on Mn)", "starting_structure": "a guess, made by putting other elements into another crystal's structure, with its cell estimated from like compounds, by learned potentials and a fit to DFT's volumes"}, "ground_state": {"method": "r²SCAN+U", "program": "dft", "energy_above_hull_meV_per_atom": 83, "magnetic_order": "antiferromagnetic"}, "notes_on_the_results": {"notes": ["In 10²¹ V/m², Vzz comes out as −1.38 (asymmetry 0.00) at Cm. That isn't given as a value, since the f shell may be partly filled, and this calculation can't be relied on for which of its orbitals are filled.", "By Löwdin's projections, Mn's d orbitals hold 5.06 electrons, and dxy + dx²−y² − (dxz + dyz)/2 − dz² is 0.00, with z along the axis of Vzz. These counts move charge from anions to cations, so they compare only between sites with like neighbours, and to about 0.03 electron. A positive imbalance makes Vzz more positive, but uneven p orbitals, which aren't counted, often outweigh it.", "The remaining notes are on the crystal's structure and ground state.", "The electrons with a U may settle in several states, and this is the lowest that a search found in this cell."]}, "run_times": {"this_property": ["r²SCAN+U single point with electric field gradients (12 atoms, 6×6×6 k-mesh, spin-polarised): 88 s on 4 vCPUs (Intel Xeon).", "r²SCAN+U single point (12 atoms, 6×6×6 k-mesh, spin-polarised): 90 s on 4 vCPUs (Intel Xeon).", "Together these used 12 vCPU-minutes."]}}